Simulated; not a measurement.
{"formula": "Cu5Si2", "space_group": "Cmcm", "property": "orbital make-up of the electronic states", "method": {"name": "r²SCAN, with Löwdin's projections of the states", "program": "our DFT code", "known_error": "In our tests on 61 crystals, our DFT code and VASP agreed within 0.05 eV on a centre and 1 point on a share nine times in ten, but another choice of orbitals often changes a share by 10 to 60% of itself, and typically moves a centre by 0.1 eV, or by 0.3 for an early metal's d and 0.7 for a metal's p."}, "notes": ["Our DFT code projects the states on free atoms' orbitals, made orthogonal by Löwdin's method, and our own script averages over energy, so counts and shares are approximate.", "A shell's centre is the mean energy of the middle 80% of its filled states, over all its element's atoms, and its marks are the means around their 10% and 90% points. Its count includes its share of the bonds, so a formally empty shell has one too.", "Energies are from the Fermi level, and states are counted down to −12 eV, or −17 for Si 3p. A shell may have gaps between its marks, so its centre is a mean and needn't be a level. Weight in a distant band can pull a mark far out, and the centre too.", "Densities of states are of both spins, and are converged to about 5%, except beside narrow peaks and in dips. Those at the Fermi level are averaged over about 0.1 eV, so beside a steep edge they take in its tail.", "The rest of the states lies in shells that aren't named, such as most elements' outer s, or in no orbital, as between the atoms. Most metals' empty p shells aren't projected on, so their neighbours' counts and shares take in part of that weight."], "structure": {"cell": {"a": 3.613, "b": 26.936, "c": 3.593}, "sites": [["Cu", "4c", 0, 0.034, 0.25], ["Cu", "4c", 0, 0.2499, 0.25], ["Cu", "4c", 0, 0.466, 0.25], ["Cu", "4c", 0, 0.6013, 0.25], ["Cu", "4c", 0, 0.818, 0.25], ["Si", "4c", 0, 0.6874, 0.25], ["Si", "4c", 0, 0.9049, 0.25]], "relaxed_in": "r²SCAN", "starting_structure": "a calculated one from the Alexandria database"}, "values": {"filled_shells": {"Cu 3d": {"electrons_per_atom": 9.7, "centre_eV": -3.6, "lower_mark_eV": -5.1, "upper_mark_eV": -2.3}, "Si 3p": {"electrons_per_atom": 3.2, "centre_eV": -3.92, "lower_mark_eV": -7.3, "upper_mark_eV": -0.6}}, "states_at_the_fermi_level_per_eV_per_atom": 0.33, "mean_states_per_eV_per_atom_in_ranges_from_the_fermi_level": {"−1.5 to 0 eV": 0.41, "−0.3 to 0 eV": 0.34, "0 to 0.3 eV": 0.33, "0 to 1.5 eV": 0.26}, "shares_at_the_fermi_level_percent": {"Si 3p": 46, "Cu 3d": 26, "the rest": 28}, "states_at_the_fermi_level_per_eV_per_atom_of_its_element": {"Cu 3d": 0.12, "Si 3p": 0.52}}, "ground_state": {"method": "r²SCAN", "program": "our DFT code", "energy_above_hull_meV_per_atom": 117, "magnetic_order": "none"}, "notes_on_the_results": {"notes": ["Within 1.5 eV of the Fermi level the density of states, per eV and atom and averaged over about 0.1 eV, is highest (0.49) at −1.20 eV. Within 1.5 eV of the Fermi level it is lowest (0.19) at the upper end of that range."]}, "run_times": {"this_property": ["Our DFT code, r²SCAN single point with density of states (14 atoms, 10×10×10 k-mesh, 18×18×18 k-mesh for the density of states): 1.9 min on 16 vCPUs (AMD EPYC)."]}}